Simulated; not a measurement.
{"formula": "BaMn2Sb2", "space_group": "I4/mmm", "property": "relaxed structure and ground state", "method": {"name": "PBEsol", "program": "dft", "in_general": "The crystal is relaxed with density functional theory in a plane-wave PAW code, using PBEsol, a GGA functional, with spin. DFT starts from a learned potential's guess (PET-MAD or PET-OMat) where that lies near the starting structure, and from the starting structure too where the guess goes far. A few collinear magnetic orders are tried wherever a moment survives, and the relaxation keeps the starting symmetry unless such an order lowers it. All this is at 0 K, for perfectly ordered crystals, without zero-point energy, spin–orbit coupling, a Hubbard U or long-range dispersion forces."}, "structure": {"cell": {"a": 4.294, "c": 13.706}, "sites": [["Ba", "2a", 0, 0, 0], ["Mn", "4d", 0, 0.5, 0.25], ["Sb", "4e", 0, 0, 0.3634]], "relaxed_in": "PBEsol", "starting_structure": "a calculated one from the Materials Project", "before_relaxation": {"space_group": "I4/mmm", "cell": {"a": 4.53, "c": 12.944}, "sites": [["Ba", "2a", 0, 0, 0], ["Mn", "4d", 0, 0.5, 0.25], ["Sb", "4e", 0, 0, 0.3638]]}}, "values": {"volume_Å3_per_atom": 25.27, "density_g_per_cm3": 6.45, "formation_energy_eV_per_atom": -0.329, "band_gap_eV": 0.0, "magnetic_order": "antiferromagnetic", "net_spin_moment_μB_per_formula_unit": 0.0, "largest_atomic_spin_moment_μB": 3.49}, "notes_on_the_results": {"notes": ["Relaxed BaMn₂Sb₂: space group I4/mmm, 5 atoms in the primitive cell, 25.27 Å³ per atom, 6.45 g/cm³", "Neighbours: Ba has 8 Sb at 3.57 Å. Mn has 4 Sb at 2.65 Å and 4 Mn at 3.04 Å. Sb has 4 Mn at 2.65 Å and 4 Ba at 3.57 Å. The shortest Sb–Sb distance is 3.74 Å.", "Formation energy: −0.329 eV per atom, from bcc Ba (space group Im-3m), α-Mn (space group I-43m, taken as ferrimagnetic, unlike the real metal) and rhombohedral Sb (space group R-3m).", "Magnetism: antiferromagnetic, with no net moment. Spins are opposed in all of the Mn–Mn pairs at 3.04 Å and in none at 4.29 Å. The spins form alternating (101) layers, 2.0 Å apart. The moments within atomic spheres, whose radii are about 0.4 of each atom's shortest bond and so grow with it, are Mn ±3.49 μB.", "This is the lowest state found from 14 collinear starts. On one structure close to the final one, rougher runs with fewer k-points give the states these energies in meV per Mn, by the share of Mn–Mn pairs that are opposed: this order (all at 3.04 Å and all at 6.85 Å), −289; all at 3.04 Å and none at 6.85 Å, −255; half at 3.04 Å and none at 6.85 Å, −156; half at 3.04 Å and half at 6.85 Å, −142; parallel, 0. With each relaxed and with the full k-points, this state lies 263 meV per Mn below parallel spins. The list leaves out further states, from −1.8 up.", "Band gap (PBEsol): none, or under 0.05 eV, as the valence and conduction bands touch or nearly do. They are at most 0.02 eV apart, and the search goes no further. The density of states at the Fermi level, averaged over about 0.1 eV, is 0.06 per eV per atom."]}, "run_times": {"this_calculation": ["PBEsol single point, 22 runs (spin-polarised): from 4 s (5 atoms, 75 k-points) to 22 s (5 atoms, 800 k-points) on 4 vCPUs, summing to 4.1 min.", "PBEsol relaxation, 5 runs (5 atoms, spin-polarised): from 8 s (288 k-points, 2 steps) to 25 s (288 k-points, 6 steps) on 4 vCPUs, summing to 82 s.", "PBEsol single point with band energies, 2 runs (5 atoms, 800 k-points, spin-polarised): 18 s (bands at 13 k-points) and 52 s (bands at 173 k-points) on 4 vCPUs (Intel Xeon).", "PBEsol single point with band energies (5 atoms, 800 k-points, bands at 545 k-points, spin-polarised): 24 s on 16 vCPUs (AMD EPYC).", "Together these used 33 vCPU-minutes."]}}